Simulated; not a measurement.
{"material": "R-3m Y₂C(0001) on P4/mmm FePt(101)", "family": "joints between two conductors", "design": {"substrate": "FePt", "film": "Y2C", "fit": 1}, "method": "One abrupt interface between two stoichiometric slabs in vacuum, at 0 K, with the film strained to the substrate. Indices are on the axes of each space group's standard setting. Each crystal was relaxed beforehand in r²SCAN+rVV10 in VASP. The learned potential PET-MAD ranked its faces and endings, and with D3 chose the arrangement, and but for magnetic metals and some other magnets set the film's thinning and inner displacements and each slab's far face, which DFT holds as they are. r²SCAN+rVV10 in our DFT code (PAW, 480 eV, dipole correction) relaxed up to 6 Å on each side of the interface, and the same atoms of each slab alone, for up to three pairs of endings. The values are those of the pair with the highest work of separation less the cost of its two cuts, which is the potential's less what the bare slabs gain in DFT.", "check_against_measurements": {"summary": "The works were compared with published values for 30 pairs. The 6 pairs of solid elements, whose values rest on estimated surface energies, were 0.27 J/m² off (root mean square), but the 24 of a metal on a carbide, nitride or boride, mostly measured as liquid drops and then raised by 28% (the median by which the solid metals' calculated surface energies exceed their liquids' measured surface tensions), were 1.3 J/m² too high on average, and their differences hardly beat predicting none (1.15 against 1.26 J/m²). The work functions of 41 faces, nearly all of elements, were 0.31 eV off, and 0.11 eV too low on average. Works between other compounds, and the distance, are unchecked. About a fifth of the library was added after this comparison: most of its magnets, ordered alloys and semimetals, every crystal of over 24 atoms, and those with Pr, Nd or a noble gas.", "properties": {"work of separation": {"bar": "missed, with an error in a change of 1.18 J/m², against a bar of 0.45 and 1.44 for predicting no change", "least_change_taken_as_resolved": "1.45 J/m²"}, "contact potential": {"bar": "missed, with an error in a change of 0.41 eV, against a bar of 0.30 and 0.82 for predicting no change", "least_change_taken_as_resolved": "0.45 eV"}}}, "warnings": ["Nothing tests how far the two crystals would react in time, or whether this interface could be grown. Other faces, endings or oxygen contents can give very different values."], "substrate": {"formula": "FePt", "space_group": "P4/mmm", "lattice_lengths_A": [2.727, 2.727, 3.709], "face": "(101)", "cells_in_the_ending": 1, "outer_planes_before_relaxing": "FePt, FePt at 2.2 Å", "on_the_relaxed_bare_face": "each element's outermost atom lies at a depth of 0.0 Å for Fe and 0.2 Å for Pt", "bare_work_function_eV": 4.87}, "film": {"formula": "Y2C", "space_group": "R-3m", "lattice_lengths_A": [3.61, 3.61, 18.305], "face": "(0001)", "cells_in_the_ending": 1, "outer_planes_before_relaxing": "Y, C at 1.3 Å, Y at 2.7 Å", "on_the_relaxed_bare_face": "each element's outermost atom lies at a depth of 0.0 Å for Y and 1.3 Å for C", "note": "The lattice lengths are the unstrained crystal's, and the bare levels the strained film's.", "bare_work_function_eV": 4.11}, "fit": "7 cells of Y₂C(0001) on 6 of FePt(101), with [5-4-10] along [10-1], in 75.3 Å² and 114 atoms; the film is strained by −1.1% and −3.6% in the plane and +1.4% along its normal", "values": {"work_of_separation_J_per_m2": 3.62, "shortest_distance_across_A": 2.78, "contact_potential_eV": -0.76}, "standard_errors": {}, "definitions": {"work_of_separation_J_per_m2": "The energy to part the interface into two relaxed slabs, with the film still strained.", "shortest_distance_across_A": "The shortest distance between an atom of the substrate and one of the film.", "contact_potential_eV": "The film's work function less the substrate's, on the bare faces that join."}, "search": ["the learned potential PET-MAD, with D3's dispersion, relaxed 32 placings, and has a work of separation of 3.46 J/m² for this one", "FePt ends, before relaxing and in one cell of its face, in FePt, FePt at 2.2 Å", "Y₂C ends, before relaxing and in one cell of its face, in Y, C at 1.3 Å, Y at 2.7 Å", "FePt's (101) is (111) on the fcc-like axes that are often used for it", "the potential has no spin, and was given Cr in place of Fe", "in the search, ferromagnetic FePt kept its bulk's structure throughout"], "other_endings": [], "bonding": "shortest distance across 2.78 Å (Y–Pt, the film's atom first); contacts within 1.17 times their covalent radii and 0.7 Å of both atoms' shortest: Y–Pt 13.3 per nm² at 2.78–3.50 Å, Y–Fe 14.6 per nm² at 2.86–3.47 Å", "structure": {"cell_A": [[0.0, 9.208, 0.0], [-8.182, -4.604, 0.0], [0.0, 0.0, 35.84]], "symbols": "Fe Pt Fe Pt Fe Pt Fe Pt Fe Pt Fe Pt Fe Pt Fe Pt Fe Pt Fe Pt Fe Pt Fe Pt Fe Pt Fe Pt Fe Pt Fe Pt Fe Pt Fe Pt Fe Pt Fe Pt Fe Pt Fe Pt Fe Pt Fe Pt Fe Pt Fe Pt Fe Pt Fe Pt Fe Pt Fe Pt Fe Pt Fe Pt Fe Pt Fe Pt Fe Pt Fe Pt Y C Y Y C Y Y C Y Y C Y Y C Y Y C Y Y C Y Y C Y Y C Y Y C Y Y C Y Y C Y Y C Y Y C Y", "substrate_atoms": 72, "positions_from_the_learned_potential_A": [[-5.45, 1.13, 6.6], [-4.09, 3.43, 6.6], [-5.45, 2.75, 8.8], [-4.09, 0.44, 8.8], [-5.45, 4.36, 11.0], [-4.09, 2.06, 11.0], [-5.45, 1.37, 13.19], [-4.09, 3.67, 13.19], [-5.45, 2.99, 15.39], [-4.09, 0.69, 15.39], [-5.45, 0.0, 17.59], [-4.09, 2.3, 17.59], [-5.45, 5.73, 6.6], [-4.09, -1.17, 6.6], [-5.45, -1.86, 8.8], [-4.09, 5.05, 8.8], [-5.45, -0.24, 11.0], [-4.09, 6.66, 11.0], [-5.45, 5.98, 13.19], [-4.09, -0.93, 13.19], [-5.45, -1.62, 15.39], [-4.09, 5.29, 15.39], [-5.45, 4.6, 17.59], [-4.09, -2.3, 17.59], [-2.73, 1.13, 6.6], [-1.36, 3.43, 6.6], [-2.73, 2.75, 8.8], [-1.36, 0.44, 8.8], [-2.73, 4.36, 11.0], [-1.36, 2.06, 11.0], [-2.73, 1.37, 13.19], [-1.36, 3.67, 13.19], [-2.73, 2.99, 15.39], [-1.36, 0.69, 15.39], [-2.73, 0.0, 17.59], [-1.36, 2.3, 17.59], [-2.73, 5.73, 6.6], [-1.36, 8.04, 6.6], [-2.73, 7.35, 8.8], [-1.36, 5.05, 8.8], [-2.73, -0.24, 11.0], [-1.36, 6.66, 11.0], [-2.73, 5.98, 13.19], [-1.36, 8.28, 13.19], [-2.73, 7.59, 15.39], [-1.36, 5.29, 15.39], [-2.73, 4.6, 17.59], [-1.36, 6.91, 17.59], [0.0, 1.13, 6.6], [-6.82, -1.17, 6.6], [0.0, 2.75, 8.8], [-6.82, 5.05, 8.8], [0.0, 4.36, 11.0], [-6.82, -2.54, 11.0], [0.0, 1.37, 13.19], [-6.82, -0.93, 13.19], [0.0, 2.99, 15.39], [-6.82, 5.29, 15.39], [0.0, 0.0, 17.59], [-6.82, -2.3, 17.59], [0.0, 5.73, 6.6], [-6.82, 3.43, 6.6], [0.0, 7.35, 8.8], [-6.82, 0.44, 8.8], [0.0, 8.96, 11.0], [-6.82, 2.06, 11.0], [0.0, 5.98, 13.19], [-6.82, 3.67, 13.19], [0.0, 7.59, 15.39], [-6.82, 0.69, 15.39], [0.0, 4.6, 17.59], [-6.82, 2.3, 17.59], [-4.21, 6.01, 29.24], [-6.16, 5.36, 27.9], [-5.77, -1.87, 26.51], [-6.24, 5.39, 22.97], [-5.85, -1.84, 21.65], [-4.28, 6.05, 20.24], [-6.55, 3.38, 29.24], [-0.32, 7.33, 27.9], [-8.1, -4.5, 26.51], [-0.38, 7.37, 22.97], [-0.0, 0.14, 21.66], [-6.6, 3.43, 20.24], [-3.05, 2.73, 29.24], [-4.99, 2.07, 27.9], [-4.6, 4.05, 26.51], [-5.05, 2.1, 22.97], [-4.66, 4.08, 21.68], [-3.08, 2.79, 20.21], [-0.71, 5.36, 29.24], [-2.66, 4.7, 27.9], [-2.26, 6.68, 26.51], [-2.72, 4.73, 22.97], [-2.34, 6.71, 21.66], [-0.78, 5.44, 20.23], [-5.38, 0.09, 29.24], [-7.33, -0.56, 27.9], [-6.94, 1.42, 26.51], [-7.4, -0.52, 22.97], [-7.01, 1.47, 21.66], [-5.45, 0.15, 20.26], [-1.88, -0.56, 29.24], [-3.83, -1.22, 27.9], [-3.43, 0.76, 26.51], [-3.9, -1.19, 22.97], [-3.49, 0.8, 21.65], [-1.92, -0.55, 20.24], [-7.72, -2.54, 29.24], [-1.49, 1.41, 27.9], [-1.09, 3.39, 26.51], [-1.55, 1.45, 22.96], [-1.16, 3.44, 21.67], [-7.81, -2.48, 20.21]], "relaxed_positions_A": [[-5.45, 1.13, 6.6], [-4.09, 3.43, 6.6], [-5.45, 2.75, 8.8], [-4.09, 0.44, 8.8], [-5.45, 4.36, 11.0], [-4.09, 2.06, 11.0], [-5.47, 1.41, 13.16], [-4.11, 3.69, 13.2], [-5.5, 3.01, 15.46], [-4.11, 0.74, 15.31], [-5.54, -0.11, 17.3], [-4.21, 2.21, 17.71], [-5.45, 5.73, 6.6], [-4.09, -1.17, 6.6], [-5.45, -1.86, 8.8], [-4.09, 5.05, 8.8], [-5.45, -0.24, 11.0], [-4.09, 6.66, 11.0], [-5.46, 6.0, 13.2], [-4.1, -0.91, 13.17], [-5.48, -1.62, 15.36], [-4.11, 5.31, 15.39], [-5.43, 4.48, 17.47], [-4.1, -2.21, 17.61], [-2.73, 1.13, 6.6], [-1.36, 3.43, 6.6], [-2.73, 2.75, 8.8], [-1.36, 0.44, 8.8], [-2.73, 4.36, 11.0], [-1.36, 2.06, 11.0], [-2.72, 1.42, 13.19], [-1.38, 3.69, 13.2], [-2.76, 3.0, 15.48], [-1.37, 0.74, 15.38], [-2.78, -0.02, 17.38], [-1.41, 2.25, 17.8], [-2.73, 5.73, 6.6], [-1.36, 8.04, 6.6], [-2.73, 7.35, 8.8], [-1.36, 5.05, 8.8], [-2.73, -0.24, 11.0], [-1.36, 6.66, 11.0], [-2.74, 6.01, 13.21], [-1.37, 8.31, 13.19], [-2.72, 7.61, 15.4], [-1.4, 5.31, 15.39], [-2.75, 4.55, 17.59], [-1.41, 6.92, 17.75], [0.0, 1.13, 6.6], [-6.82, -1.17, 6.6], [0.0, 2.75, 8.8], [-6.82, 5.05, 8.8], [0.0, 4.36, 11.0], [-6.82, -2.54, 11.0], [-0.01, 1.4, 13.19], [-6.84, -0.92, 13.17], [-0.03, 2.99, 15.45], [-6.84, 5.31, 15.37], [0.01, -0.1, 17.52], [-6.78, -2.34, 17.67], [0.0, 5.73, 6.6], [-6.82, 3.43, 6.6], [0.0, 7.35, 8.8], [-6.82, 0.44, 8.8], [0.0, 8.96, 11.0], [-6.82, 2.06, 11.0], [-0.05, 6.02, 13.18], [-6.84, 3.69, 13.2], [-0.03, 7.61, 15.47], [-6.86, 0.73, 15.29], [-0.04, 4.45, 17.43], [-6.9, 2.16, 17.69], [-4.29, 6.03, 29.08], [-6.24, 5.37, 27.75], [-5.84, -1.86, 26.36], [-6.29, 5.35, 22.93], [-5.88, -1.87, 21.61], [-4.33, 5.99, 20.19], [-6.63, 3.4, 29.08], [-0.4, 7.35, 27.75], [-8.18, -4.49, 26.36], [-0.43, 7.31, 22.92], [-0.05, 0.06, 21.6], [-6.64, 3.38, 20.22], [-3.12, 2.74, 29.08], [-5.07, 2.09, 27.75], [-4.68, 4.06, 26.36], [-5.1, 2.05, 22.92], [-4.73, 4.04, 21.65], [-3.11, 2.74, 20.22], [-0.78, 5.37, 29.08], [-2.73, 4.72, 27.75], [-2.34, 6.69, 26.36], [-2.77, 4.69, 22.93], [-2.36, 6.67, 21.62], [-0.83, 5.37, 20.17], [-5.46, 0.11, 29.08], [-7.41, -0.55, 27.75], [-7.01, 1.43, 26.36], [-7.43, -0.56, 22.92], [-7.03, 1.4, 21.59], [-5.49, 0.11, 20.15], [-1.95, -0.55, 29.08], [-3.9, -1.2, 27.75], [-3.51, 0.77, 26.36], [-3.94, -1.24, 22.9], [-3.55, 0.74, 21.59], [-1.98, -0.59, 20.19], [-7.8, -2.52, 29.08], [-1.57, 1.43, 27.75], [-1.17, 3.4, 26.36], [-1.61, 1.38, 22.94], [-1.19, 3.38, 21.69], [-7.88, -2.54, 20.22]], "largest_force_eV_per_A": 0.064}, "run_times": ["structure search with the learned potential PET-MAD and D3 (114 atoms): 77 s on 16 vCPUs (AMD EPYC).", "r²SCAN+rVV10 relaxation of a slab in our DFT code, 2 runs (72 to 114 atoms): 272 to 3,674 s each on 16 vCPUs (AMD EPYC, Intel Xeon).", "r²SCAN+rVV10 single point of a slab in our DFT code (114 atoms): 828 s on 60 vCPUs (Intel Xeon).", "r²SCAN+rVV10 single point of a slab in our DFT code (72 atoms): 460 s on 16 vCPUs (Intel Xeon).", "r²SCAN+rVV10 relaxation of a slab in our DFT code (42 atoms): 164 s on 16 vCPUs (Intel Xeon).", "r²SCAN+rVV10 single point of a slab in our DFT code (42 atoms): 91 s on 16 vCPUs (Intel Xeon)."]}